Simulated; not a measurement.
{"formula": "CaV0.75Mo0.25O3", "space_group": "Pnma", "property": "random alloy", "of": {"alloy": "CaV1-xMoxO3", "x": 0.25}, "method": {"name": "r²SCAN+U (U = 2.7 eV on Mo and 1 eV on V) on a special quasirandom cell of 80 atoms, at 0 K and without the entropy of mixing; the gap is HSE06's without spin–orbit coupling, from that cell's highest filled level to its lowest empty one", "program": "The DFT code, and icet 4.0 for the arrangement", "known_error": "In our tests on 44 magnetic insulators of 3d metals, HSE06 missed the measured gap, mostly an edge of absorption, by 0.7 eV on average, and was usually too wide."}, "notes": ["Those differ slightly, which adds to the error of any difference between the runs, and can by itself fail a check.", "The gap is that of one small arrangement, whose outermost levels may lie on a few atoms, so it can differ in a larger cell.", "In our tests two codes' mixing energies differed by up to 1.3 meV per atom, which here would be 0.03 eV in the interaction parameter.", "HSE06 can hold up the moments of an open d shell, and open a false gap in a compound that is really a metal, or make a real gap far too wide.", "r²SCAN+U can choose the wrong magnetic order for an end member, or give one to a crystal that really has none.", "The cell holds only 4 Mo atoms, so it is a rough stand-in for a random alloy.", "The distances are means over each shared site's 6 nearest atoms.", "The formation energy is relative to fcc Ca, Mo's fitted energy, V's fitted energy and O₂'s fitted energy."], "caution": "Some of these results are doubtful; see the notes after them.", "values": {"band_gap_eV": 0.73, "mixing_energy_meV_per_atom": -1.8, "interaction_parameter_eV_per_shared_site": -0.047, "formation_energy_eV_per_atom": -2.867, "net_spin_moment_μB_per_atom": 0.0, "mean_sizes_of_spin_moments_in_atomic_spheres_μB": {"Mo": 0.75, "V": 0.9}, "density_g_per_cm3": 4.5, "volume_Å3_per_atom": 11.08, "volume_above_vegards_law_percent": 0.1, "mean_nearest_neighbour_distances_Å": {"V–O": 1.95, "Mo–O": 1.98}}, "structure": {"cell": {"a": 5.394, "b": 7.693, "c": 5.341}, "sites": [["Ca", "4c", 0.0401, 0.25, 0.4932], [{"V": 0.75, "Mo": 0.25}, "4a", 0, 0, 0], ["O", "4c", 0.479, 0.25, 0.5758], ["O", "8d", 0.2164, 0.5383, 0.7011]], "relaxed_in": "r²SCAN+U", "starting_structure": "one between the relaxed CaVO3 and CaMoO3, both begun in the structure of CaVO3, which is a calculated one from the Materials Project"}, "ground_state": {"method": "r²SCAN+U", "program": "dft", "energy_above_hull_meV_per_atom": 3}, "notes_on_the_results": {"notes": ["Among measured and predicted phases the hull is of CaVO3 (P2_1/c), Ca10V6O25 (P-6), CaMo2O4 (Pnma) and CaMoO4 (I4_1/a), and lies 5 meV per atom below the end members in this structure, from which the mixing energy is taken.", "The cell's spins were started in the antiferromagnetic order that was found for CaVO3, with its ions' orbitals filled as in the end members. No other start was tried, so a lower state may exist, and a real alloy's spins may be disordered. The mixing energy is taken from each end member's own lowest state, which for CaMoO3 is antiferromagnetic.", "A U can give moments to a compound with one d electron that really has none, as it does the metal SrVO₃, and VO₂, whose ions really pair. An end member here has similarly small moments, so the alloy's values may share that doubt.", "The structure is the supercell's average, in CaVO3's symmetry, and the atoms lie up to 0.12 Å from its sites. A learned potential took the relaxation's first steps, and DFT finished it."]}, "run_times": {"this_property": ["r²SCAN+U single point, 19 runs (20 atoms): from 13 s (150 k-points, light settings) to 38 s (96 k-points, spin-polarised, light settings) on 4 vCPUs (AMD EPYC), summing to 7.1 min.", "r²SCAN+U single point, 43 runs (spin-polarised): from 10 s (20 atoms, 192 k-points, light settings) to 7.4 min (80 atoms, 48 k-points) on 16 vCPUs, summing to 25 min.", "r²SCAN+U search for the lowest filling of the orbitals, 4 runs (20 atoms, 18 k-points, spin-polarised, light settings): 15 s to 15 min each on 4 vCPUs (AMD EPYC), summing to 20 min.", "r²SCAN+U relaxation, 7 runs (spin-polarised): from 18 s (20 atoms, 96 k-points, 10 steps) to 15 min (80 atoms, 3×3×3 k-mesh, 5 steps) on 16 vCPUs (AMD EPYC), summing to 19 min.", "r²SCAN+U single point with band energies, 12 runs (spin-polarised): from 16 s (20 atoms, 200 k-points, bands at 10 k-points) to 15 min (80 atoms, 48 k-points, bands at 121 k-points) on 16 vCPUs (AMD EPYC), summing to 40 min.", "The learned potential PET-MAD, first guess at the structure, which DFT may not use (20 atoms): 12 s on 4 vCPUs (AMD EPYC).", "The learned potential PET-OMat, relaxations of the shaken end members, with the choice of their supercell (80 atoms): 36 s on 4 vCPUs (AMD EPYC).", "icet and the learned potential PET-OMat, search for a special quasirandom structure, and its relaxation to start DFT from (80 atoms): 49 s on 4 vCPUs (AMD EPYC).", "r²SCAN+U relaxation, unconverged, 2 runs (80 atoms, 3×3×3 k-mesh, spin-polarised): 12 min (6 steps) and 13 min (7 steps) on 16 vCPUs (AMD EPYC).", "HSE06 single point with band energies, 2 runs (80 atoms, 8 k-points, spin-polarised): 7.6 min (bands at 2 k-points) and 14 min (bands at 7 k-points) on 32 vCPUs (AMD EPYC).", "PBEsol+U single point, 2 runs (80 atoms, 4 k-points, spin-polarised): 28 to 37 s each on 16 vCPUs (AMD EPYC).", "PBEsol+U search for the lowest filling of the orbitals (80 atoms, 4 k-points, spin-polarised, light settings): 6.5 min on 16 vCPUs (AMD EPYC).", "HSE06 single point with band energies (80 atoms, 8 k-points, bands at 2 k-points, spin-polarised): 74 min on 32 vCPUs (AMD EPYC).", "Together these used 84 vCPU-hours.", "Its runs, timed or not, include those on its pure end members."]}}